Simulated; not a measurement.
{"formula": "ScRhF6", "space_group": "R-3", "property": "Seebeck coefficient against doping and temperature", "of": {"carriers": "holes"}, "method": {"name": "Boltzmann equation at a constant relaxation time, on r²SCAN's bands with spin–orbit coupling", "program": "The DFT code and BoltzTraP2 26.3.1", "known_error": "In our only tests with gaps over 1 eV in r²SCAN, on three oxides and TiCoSb, whose gaps reach 2.2 eV, it fell short of all 14 measured coefficients, typically by a third."}, "notes": ["BoltzTraP2 interpolated the bands from 284 k-points that symmetry leaves distinct, and misses further points near the edges by about 1 meV.", "Each mass is that of one parabolic band with as many holes and the same conductivity or Seebeck coefficient.", "The values without an axis are for grains of all orientations side by side.", "While one sign of carrier conducts, the coefficient depends on how the relaxation time changes with energy, and not on its length. The second set of values has scattering in proportion to the density of states, which in doped crystals missed measurements by more, nearly always falling short, and sometimes had the wrong sign.", "Doping only moves the Fermi level in the static crystal's bands, which is crude at 10²¹ per cm³. Phonon drag and polarons are left out, and whether the crystal can be so doped or so heated isn't calculated.", "The remaining notes are on the crystal's structure and ground state.", "In our tests on compounds of Rh, Ir, Pd, Pt or Au with oxygen or a halogen, the gap in r²SCAN was typically 30 to 50% narrower than HSE06's, which may itself be too wide."], "caution": "Some of these results are doubtful; see the notes after them.", "structure": {"cell": {"a": 5.125, "c": 13.944}, "sites": [["Sc", "3a", 0, 0, 0], ["Rh", "3b", 0, 0, 0.5], ["F", "18f", 0.0053, 0.3717, 0.2494]], "relaxed_in": "r²SCAN", "starting_structure": "a calculated one, made by putting other elements into a structure from the Materials Project or the Crystallography Open Database and relaxing it with the learned potential PET-OMat"}, "values": {"net_doping_per_cm3": [1e+18, 1e+19, 1e+20, 1e+21], "seebeck_coefficient_microvolt_per_K": {"300 K": [823, 625, 427, 235], "600 K": [875, 677, 478, 280], "900 K": [907, 709, 510, 312]}, "seebeck_coefficient_with_scattering_by_density_of_states_microvolt_per_K": {"300 K": [759, 561, 365, 190], "600 K": [882, 684, 486, 292], "900 K": [912, 713, 515, 316]}, "seebeck_coefficient_by_axis_microvolt_per_K": {"a": {"300 K": [834, 636, 438, 247], "600 K": [886, 688, 490, 291], "900 K": [919, 721, 522, 324]}, "c": {"300 K": [816, 618, 421, 228], "600 K": [868, 670, 471, 272], "900 K": [898, 700, 502, 303]}}, "conductivity_over_relaxation_time_1e18_per_ohm_m_s": {"300 K": [0.0013, 0.013, 0.13, 1.2], "600 K": [0.00081, 0.0081, 0.081, 0.78], "900 K": [0.00063, 0.0063, 0.063, 0.62]}, "conductivity_over_relaxation_time_by_axis_1e18_per_ohm_m_s": {"a": {"300 K": [0.00073, 0.0073, 0.072, 0.67], "600 K": [0.00049, 0.0049, 0.048, 0.47], "900 K": [0.0004, 0.004, 0.04, 0.39]}, "c": {"300 K": [0.0025, 0.025, 0.25, 2.3], "600 K": [0.0015, 0.015, 0.14, 1.4], "900 K": [0.0011, 0.011, 0.11, 1.1]}}, "fermi_level_below_the_valence_band_top_eV": {"300 K": [-0.19, -0.13, -0.07, -0.01], "600 K": [-0.44, -0.32, -0.2, -0.08], "900 K": [-0.69, -0.52, -0.34, -0.16]}, "conductivity_mass_in_electron_masses": {"300 K": [21, 21, 21, 24], "600 K": [35, 35, 35, 36], "900 K": [44, 44, 45, 46]}, "seebeck_mass_in_electron_masses": {"300 K": [13, 13, 13, 13], "600 K": [9.6, 9.6, 9.6, 9.3], "900 K": [8.2, 8.2, 8.2, 8.0]}, "highest_power_factor_over_relaxation_time_1e10_W_per_m_K2_s": {"300 K": 6.6, "600 K": 6.1, "900 K": 6.0}, "doping_at_that_power_factor_per_cm3": {"300 K": 1e+21, "600 K": 1e+21, "900 K": 1e+21}, "seebeck_coefficient_at_that_power_factor_microvolt_per_K": {"300 K": 235, "600 K": 280, "900 K": 312}, "gap_of_these_bands_eV": 2.29}, "ground_state": {"method": "r²SCAN", "program": "dft", "energy_above_hull_meV_per_atom": 22, "magnetic_order": "none"}, "notes_on_the_results": {"notes": ["The holes are so heavy that they may hop rather than move in bands, which the calculation assumes.", "The bands have a gap of 2.29 eV, against a gap of 2.42 eV without spin–orbit coupling.", "Within 0.3 eV of their top, the valence bands have maxima at the zone-boundary point k = (0, 0, 1.5) (one valley), at the zone-boundary point k = (0, 0, 1.5) (one valley, 0.22 eV lower) and at the zone-boundary point k = (0, 0, 1.5) (one valley, 0.27 eV lower). Here k is in the reciprocal axes of the conventional cell. Valleys with a barrier of under 15 meV between them count as one.", "The highest power factor is sought among the dopings of 10¹⁷ to 10²¹ per cm³ that give the coefficient the carriers' own sign, and leave the Fermi level within 0.5 eV of the gap. At 300, 600 and 900 K it is still rising at one of those limits."]}, "run_times": {"this_property": ["r²SCAN+SOC single point with band energies, 2 runs (8 atoms, 98 k-points): 20 s (bands at 74 k-points) and 22 s (bands at 250 k-points) on 16 vCPUs (Intel Xeon).", "BoltzTraP2, band interpolation and Boltzmann transport (8 atoms, 5 bands, 284 irreducible k-points): 5 s on 4 vCPUs (AMD EPYC).", "BoltzTraP2, band interpolation and search for valleys (8 atoms, 5 bands, 284 irreducible k-points): 2 s on 4 vCPUs (AMD EPYC).", "Together these used 12 vCPU-minutes."]}}